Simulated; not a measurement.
{"formula": "SrLaIr2Ge4", "space_group": "Amm2", "property": "orbital make-up of the electronic states", "method": {"name": "r²SCAN, with Löwdin's projections of the states", "program": "our DFT code", "known_error": "In our tests on 61 crystals, our DFT code and VASP agreed within 0.05 eV on a centre and 1 point on a share nine times in ten, but another choice of orbitals often changes a share by 10 to 60% of itself, and typically moves a centre by 0.1 eV, or by 0.3 for an early metal's d and 0.7 for a metal's p."}, "notes": ["Our DFT code projects the states on free atoms' orbitals, made orthogonal by Löwdin's method, and our own script averages over energy, so counts and shares are approximate.", "A shell's centre is the mean energy of the middle 80% of its filled states, over all its element's atoms, and its marks are the means around their 10% and 90% points. Its count includes its share of the bonds, so a formally empty shell has one too.", "Energies are from the Fermi level, and states are counted down to −12 eV, or −17 for La 5d, Ge 4s and Ge 4p. A shell may have gaps between its marks, so its centre is a mean and needn't be a level. Weight in a distant band can pull a mark far out, and the centre too.", "Densities of states are of both spins, and are converged to about 5%, except beside narrow peaks and in dips. Those at the Fermi level are averaged over about 0.1 eV, so beside a steep edge they take in its tail.", "The rest of the states lies in shells that aren't named, such as most elements' outer s, or in no orbital, as between the atoms. Most metals' empty p shells aren't projected on, so their neighbours' counts and shares take in part of that weight.", "The empty d shell of Sr is projected on for the shares, and not for the counts.", "The d shells of Sr and La are wide enough to take in part of the neighbours' states, so their weight in the filled states and at the Fermi level can be too high.", "The f shell of La is empty in the free atom, so its count is mixed in from other states, and its weight in the filled states and at the Fermi level depends much on the projection.", "These states are calculated without spin–orbit coupling, which would split Ir 5d."], "structure": {"cell": {"a": 4.359, "b": 4.468, "c": 17.302}, "sites": [["Sr", "2a", 0, 0, 0], ["La", "2b", 0.5, 0, 0.2152], ["Ir", "2a", 0, 0, 0.7866], ["Ir", "2b", 0.5, 0, 0.4247], ["Ge", "2a", 0, 0, 0.3546], ["Ge", "2a", 0, 0, 0.6481], ["Ge", "2b", 0.5, 0, 0.5654], ["Ge", "2b", 0.5, 0, 0.8563]], "relaxed_in": "r²SCAN", "starting_structure": "a calculated one from the Open Quantum Materials Database"}, "values": {"filled_shells": {"La 5d": {"electrons_per_atom": 2.1, "centre_eV": -2.6, "lower_mark_eV": -8.4, "upper_mark_eV": -0.3}, "La 4f": {"electrons_per_atom": 0.2, "centre_eV": -1.78, "lower_mark_eV": -5.5, "upper_mark_eV": -0.2}, "Ir 5d": {"electrons_per_atom": 8.1, "centre_eV": -2.89, "lower_mark_eV": -5.2, "upper_mark_eV": -1.1}, "Ge 4s": {"electrons_per_atom": 1.4, "centre_eV": -8.89, "lower_mark_eV": -10.7, "upper_mark_eV": -3.8}, "Ge 4p": {"electrons_per_atom": 2.8, "centre_eV": -3.2, "lower_mark_eV": -6.7, "upper_mark_eV": -0.6}}, "states_at_the_fermi_level_per_eV_per_atom": 0.45, "mean_states_per_eV_per_atom_in_ranges_from_the_fermi_level": {"−1.5 to 0 eV": 0.59, "−0.3 to 0 eV": 0.51, "0 to 0.3 eV": 0.43, "0 to 1.5 eV": 0.38}, "shares_at_the_fermi_level_percent": {"Ge 4p": 36, "Ir 5d": 25, "La 5d": 17, "Sr 4d": 10, "Ge 4s": 4, "La 4f": 2, "the rest": 6}, "states_at_the_fermi_level_per_eV_per_atom_of_its_element": {"Sr 4d": 0.35, "La 5d": 0.62, "La 4f": 0.08, "Ir 5d": 0.46, "Ge 4s": 0.034, "Ge 4p": 0.33}}, "ground_state": {"method": "r²SCAN", "program": "our DFT code", "energy_above_hull_meV_per_atom": 11, "magnetic_order": "none"}, "notes_on_the_results": {"notes": ["Within 1.5 eV of the Fermi level the density of states, per eV and atom and averaged over about 0.1 eV, is highest (0.71) at −1.30 eV. Within 1.5 eV of the Fermi level it is lowest (0.32) at +0.90 eV."]}, "run_times": {"this_property": ["Our DFT code, r²SCAN single point with density of states, 2 runs (8 atoms, 8×8×8 k-mesh, 15×15×15 k-mesh for the density of states): 52 to 65 s each on 16 vCPUs (AMD EPYC).", "Of these, the runs added for the analysis of the shells (methods run: r²SCAN) used 17 vCPU-minutes.", "Of these, the runs added for the analysis of the Fermi level (methods run: r²SCAN) used 14 vCPU-minutes.", "A calculation may also rest on runs that weren't added for it."]}}